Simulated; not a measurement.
{"material": "CuAu(101) on Ga₂O₃(0001) (corundum structure)", "family": "metal films on oxides and halides", "design": {"metal": "CuAu(101)", "substrate": "alpha-Ga2O3(0001)"}, "interface": "CuAu(101) on Ga₂O₃(0001) (corundum structure)", "metal_structure": "L1₀", "model": "A clean film on a clean face, at 0 K. It is strained to a common cell with at least six of its atoms to a layer, and never to a smaller one or a multiple of that, even where the two lattices match, so it usually meets the face at many different sites. The work of adhesion is the work to part them, or twice the metal's surface energy if that is less. The contact angle follows from it by the Young–Dupré equation.", "method": "r²SCAN+rVV10 with PAW at 450 eV, in the DFT code. The learned potential PET-MAD searched for the face's reconstruction and the film's placing, and DFT relaxed the lowest that it found, with the ceramic's lower half held and the film's outer layers rigid. There is no dipole correction. Each material's crystal and surface energy, and an insulator's band edges, were calculated once beforehand, and aren't among this design's timed runs.", "check_against_measurements": {"summary": "The work of adhesion was compared with published wetting, mostly read at second hand (Harding 1970, Ogino 1973, Li 1992, Gladkikh 2015, and others). Nearly all is of liquid drops, whose works were divided by 0.78, the median ratio of the liquids' measured tensions to the calculated surface energies. On 46 pairs, changes were 0.73 J/m² off, against 0.84 for predicting none, but changes of substrate alone were no better than predicting none, and Fe, Co and Ni on silica came out about 1 J/m² too low. So the least change is supported only for a change of metal. A single contact angle, fitted to all pairs, does better, at 0.60. Pairs that reacted in the laboratory were left out, though some are allowed here, such as Ti on MgO. The angle was not scored, and the height and the barrier are unchecked. Three pairs that were found later, on Y₂O₃ and BaTiO₃, were missed by 0.4 to 0.6 J/m², and leave those figures nearly as they are. Only 16 of the listed crystals were compared, so the rest are unchecked, as are films of Sb, Bi and compounds.", "properties": {"work of adhesion": {"bar": "missed, with an error in a change of 0.73 J/m² where at most 0.45 was allowed, and 73% of signs right where 80% were needed", "least_change_taken_as_resolved": "0.8 J/m²"}}, "failed": {"a work of adhesion's change between two substrates": "an error in a change of 0.68 J/m², against a bar of 0.45 and 0.60 for predicting no change"}}, "warnings": ["The film is perfectly ordered, and none of its elements is let gather at a face. Its contact angle is only formal."], "work_of_adhesion_J_per_m2": 1.18, "work_to_part_J_per_m2": 1.18, "work_to_part_before_sides_relax_J_per_m2": 1.96, "work_to_part_by_PET_MAD_J_per_m2": 0.76, "given_back_as_sides_relax_J_per_m2": {"film": 0.38, "ceramic": 0.39}, "contact_angle_degrees": 99, "metal_surface_energy_J_per_m2": 1.41, "ceramic_surface_energy_mean_of_both_faces_J_per_m2": 1.48, "first_layer_above_highest_ceramic_atom_angstrom": 1.98, "first_layer_to_nearest_ceramic_atom": {"Au–Ga": {"least_angstrom": 2.45, "mean_angstrom": 2.71, "film_atoms": 10, "film_atoms_near_the_least": 7, "near_means_within_angstrom": 0.35}, "Au–O": {"least_angstrom": 2.8, "mean_angstrom": 3.08, "film_atoms": 10, "film_atoms_near_the_least": 6, "near_means_within_angstrom": 0.35}, "Cu–Ga": {"least_angstrom": 2.81, "mean_angstrom": 2.92, "film_atoms": 10, "film_atoms_near_the_least": 10, "near_means_within_angstrom": 0.35}, "Cu–O": {"least_angstrom": 2.12, "mean_angstrom": 2.4, "film_atoms": 10, "film_atoms_near_the_least": 7, "near_means_within_angstrom": 0.35}}, "in_the_top_angstrom_of_a_cell_of_the_bare_face": "2 Ga and 3 O", "area_angstrom2": 128.6, "film_principal_strains": [0.049, -0.0503], "angle_as_laid_between_film_shortest_in_plane_bond_and_face_shortest_repeat_degrees": 4.7, "k_mesh": [3, 2, 1], "electron_barrier_with_HSE06_edges_eV": 1.93, "ceramic_HSE06_gap_on_its_mesh_eV": 4.76, "barrier_range_over_the_middle_atoms_eV": 0.28, "barrier_definition": "The bulk's HSE06 conduction edge, lined up on the electrostatic potential at the slab's middle atoms, less the slab's r²SCAN+rVV10 Fermi level. The range is the span of those atoms' line-ups. That span is between single sites of a thin, relaxed slab, and isn't the mean's error. In 173 test designs the innermost atoms alone moved the mean by at most about 0.25 eV.", "bulk_HSE06_and_r2SCAN_edges_seconds_on_16_CPUs": 32, "crystals": ["CuAu is indexed in P4/mmm, with a = 2.845 Å, c = 3.533 Å, as DFT relaxed it. It started from the Crystallography Open Database's entry 9004223, which PET-MAD relaxed first."], "structure_relaxed_by_PET_MAD": {"cell_angstrom": [[0.0, 8.616, 0.0], [-14.923, 0.0, 0.0], [0.0, 0.0, 27.148]], "elements": ["Ga", "Ga", "Ga", "Ga", "Ga", "Ga", "O", "O", "O", "O", "O", "O", "O", "O", "O", "O", "O", "O", "O", "O", "O", "O", "O", "O", "Ga", "Ga", "Ga", "Ga", "Ga", "Ga", "Ga", "Ga", "Ga", "Ga", "Ga", "Ga", "O", "O", "O", "O", "O", "O", "O", "O", "O", "O", "O", "O", "O", "O", "O", "O", "O", "O", "Ga", "Ga", "Ga", "Ga", "Ga", "Ga", "Ga", "Ga", "Ga", "Ga", "Ga", "Ga", "O", "O", "O", "O", "O", "O", "O", "O", "O", "O", "O", "O", "O", "O", "O", "O", "O", "O", "Ga", "Ga", "Ga", "Ga", "Ga", "Ga", "Ga", "Ga", "Ga", "Ga", "Ga", "Ga", "O", "O", "O", "O", "O", "O", "O", "O", "O", "O", "O", "O", "O", "O", "O", "O", "O", "O", "Ga", "Ga", "Ga", "Ga", "Ga", "Ga", "Cu", "Cu", "Cu", "Cu", "Cu", "Cu", "Cu", "Cu", "Cu", "Cu", "Au", "Au", "Au", "Au", "Au", "Au", "Au", "Au", "Au", "Au", "Cu", "Cu", "Cu", "Cu", "Cu", "Cu", "Cu", "Cu", "Cu", "Cu", "Au", "Au", "Au", "Au", "Au", "Au", "Au", "Au", "Au", "Au", "Cu", "Cu", "Cu", "Cu", "Cu", "Cu", "Cu", "Cu", "Cu", "Cu", "Au", "Au", "Au", "Au", "Au", "Au", "Au", "Au", "Au", "Au", "Cu", "Cu", "Cu", "Cu", "Cu", "Cu", "Cu", "Cu", "Cu", "Cu", "Au", "Au", "Au", "Au", "Au", "Au", "Au", "Au", "Au", "Au"], "positions_angstrom": [[-9.951, 2.869, 5.5], [-12.438, 7.177, 5.5], [-4.977, 2.869, 5.5], [-7.464, 7.177, 5.5], [-0.002, 2.869, 5.5], [-2.49, 7.177, 5.5], [-5.914, 1.371, 5.609], [-8.401, 5.679, 5.609], [-0.939, 1.371, 5.609], [-3.426, 5.679, 5.609], [-10.888, 1.371, 5.609], [-13.375, 5.679, 5.609], [-8.185, 2.808, 5.609], [-10.672, 7.116, 5.609], [-3.21, 2.808, 5.609], [-5.697, 7.116, 5.609], [-13.159, 2.808, 5.609], [-0.723, 7.116, 5.609], [-8.293, 0.123, 5.609], [-10.78, 4.431, 5.609], [-3.319, 0.123, 5.609], [-5.806, 4.431, 5.609], [-13.268, 0.123, 5.609], [-0.831, 4.431, 5.609], [-9.951, 8.614, 6.5], [-12.438, 4.306, 6.5], [-4.976, 8.614, 6.5], [-7.464, 4.306, 6.5], [-0.002, 8.614, 6.5], [-2.489, 4.306, 6.5], [-7.463, 1.434, 6.855], [-9.951, 5.742, 6.855], [-2.489, 1.434, 6.855], [-4.976, 5.742, 6.855], [-12.438, 1.434, 6.855], [-0.002, 5.742, 6.855], [-6.514, 0.001, 7.846], [-9.001, 4.309, 7.846], [-1.54, 0.001, 7.846], [-4.027, 4.309, 7.846], [-11.489, 0.001, 7.846], [-13.976, 4.309, 7.846], [-11.67, 2.973, 7.846], [-14.157, 7.281, 7.846], [-6.695, 2.973, 7.846], [-9.182, 7.281, 7.846], [-1.72, 2.973, 7.846], [-4.208, 7.281, 7.846], [-9.179, 1.33, 7.846], [-11.666, 5.638, 7.846], [-4.205, 1.33, 7.846], [-6.692, 5.638, 7.846], [-14.154, 1.33, 7.846], [-1.717, 5.638, 7.846], [-9.949, 2.872, 8.686], [-12.436, 7.18, 8.686], [-4.974, 2.872, 8.686], [-7.462, 7.18, 8.686], [0.0, 2.872, 8.686], [-2.487, 7.18, 8.686], [-9.951, 0.002, 9.268], [-12.435, 4.308, 9.259], [-4.976, 0.001, 9.255], [-7.46, 4.308, 9.265], [0.002, 0.009, 9.252], [-2.491, 4.314, 9.249], [-8.407, 2.863, 10.142], [-10.884, 7.17, 10.151], [-3.447, 2.868, 10.094], [-5.934, 7.172, 10.116], [-13.377, 2.875, 10.13], [-0.95, 7.181, 10.096], [-10.734, 4.211, 10.158], [-13.207, 8.516, 10.122], [-5.753, 4.218, 10.144], [-8.25, 8.52, 10.167], [-0.77, 4.208, 10.104], [-3.253, 8.521, 10.101], [-10.712, 1.563, 10.141], [-13.19, 5.873, 10.117], [-5.733, 1.552, 10.129], [-8.223, 5.861, 10.15], [-0.756, 1.568, 10.099], [-3.238, 5.863, 10.109], [-7.439, 1.442, 11.098], [-9.946, 5.746, 11.096], [-2.476, 1.446, 11.01], [-4.945, 5.757, 11.067], [-12.454, 1.445, 11.076], [-0.005, 5.756, 11.001], [-9.957, 2.872, 11.463], [-12.458, 7.191, 11.452], [-4.947, 2.884, 11.444], [-7.445, 7.18, 11.459], [-0.021, 2.895, 11.448], [-2.47, 7.206, 11.438], [-9.01, 1.542, 12.48], [-11.535, 5.858, 12.474], [-4.003, 1.516, 12.396], [-6.496, 5.84, 12.463], [-14.008, 1.559, 12.405], [-1.525, 5.849, 12.386], [-6.723, 0.069, 12.34], [-9.22, 4.384, 12.328], [-1.748, 0.108, 12.294], [-4.225, 4.388, 12.322], [-11.718, 0.088, 12.304], [-14.211, 4.425, 12.294], [-6.584, 2.73, 12.412], [-9.088, 7.036, 12.468], [-1.701, 2.771, 12.346], [-4.13, 7.06, 12.329], [-11.607, 2.739, 12.455], [-14.137, 7.086, 12.377], [-9.968, 8.619, 12.784], [-12.469, 4.315, 12.82], [-4.962, 8.611, 12.792], [-7.453, 4.298, 12.768], [-0.013, 8.678, 12.867], [-2.484, 4.359, 12.849], [-5.825, 6.261, 14.532], [-5.997, 10.674, 14.781], [-8.95, 6.361, 14.581], [-8.781, 10.585, 14.649], [-11.701, 6.29, 14.697], [-11.908, 10.625, 14.548], [-14.962, 6.138, 14.111], [-14.734, 10.609, 14.912], [-17.843, 6.331, 14.988], [-17.746, 10.505, 14.168], [-7.336, 8.411, 15.091], [-7.421, 12.842, 15.228], [-10.392, 8.527, 15.217], [-10.302, 12.713, 15.102], [-13.329, 8.357, 15.106], [-13.334, 12.837, 15.181], [-16.262, 8.431, 15.116], [-16.343, 12.716, 15.168], [-19.328, 8.524, 15.205], [-19.266, 12.707, 15.072], [-5.92, 8.487, 17.324], [-5.837, 12.733, 17.29], [-8.819, 8.455, 17.298], [-8.902, 12.771, 17.342], [-11.876, 8.431, 17.327], [-11.801, 12.777, 17.295], [-14.811, 8.484, 17.296], [-14.829, 12.707, 17.317], [-17.786, 8.392, 17.298], [-17.848, 12.806, 17.306], [-7.371, 6.29, 17.135], [-7.395, 10.616, 17.123], [-10.338, 6.306, 17.1], [-10.353, 10.592, 17.14], [-13.344, 6.276, 17.142], [-13.277, 10.6, 17.134], [-16.25, 6.273, 17.148], [-16.367, 10.584, 17.131], [-19.384, 6.301, 17.131], [-19.273, 10.59, 17.138], [-5.876, 6.056, 19.432], [-5.876, 10.364, 19.432], [-8.86, 6.056, 19.432], [-8.86, 10.364, 19.432], [-11.845, 6.056, 19.432], [-11.845, 10.364, 19.432], [-14.83, 6.056, 19.432], [-14.83, 10.364, 19.432], [-17.814, 6.056, 19.432], [-17.814, 10.364, 19.432], [-7.368, 8.21, 19.432], [-7.368, 12.518, 19.432], [-10.353, 8.21, 19.432], [-10.353, 12.518, 19.432], [-13.337, 8.21, 19.432], [-13.337, 12.518, 19.432], [-16.322, 8.21, 19.432], [-16.322, 12.518, 19.432], [-19.307, 8.21, 19.432], [-19.307, 12.518, 19.432], [-5.876, 7.751, 21.648], [-5.876, 12.059, 21.648], [-8.86, 7.751, 21.648], [-8.86, 12.059, 21.648], [-11.845, 7.751, 21.648], [-11.845, 12.059, 21.648], [-14.83, 7.751, 21.648], [-14.83, 12.059, 21.648], [-17.814, 7.751, 21.648], [-17.814, 12.059, 21.648], [-7.368, 5.597, 21.648], [-7.368, 9.905, 21.648], [-10.353, 5.597, 21.648], [-10.353, 9.905, 21.648], [-13.337, 5.597, 21.648], [-13.337, 9.905, 21.648], [-16.322, 5.597, 21.648], [-16.322, 9.905, 21.648], [-19.307, 5.597, 21.648], [-19.307, 9.905, 21.648]]}, "structure_relaxed_by_DFT": {"cell_angstrom": [[0.0, 8.616, 0.0], [-14.923, 0.0, 0.0], [0.0, 0.0, 27.148]], "elements": ["Ga", "Ga", "Ga", "Ga", "Ga", "Ga", "O", "O", "O", "O", "O", "O", "O", "O", "O", "O", "O", "O", "O", "O", "O", "O", "O", "O", "Ga", "Ga", "Ga", "Ga", "Ga", "Ga", "Ga", "Ga", "Ga", "Ga", "Ga", "Ga", "O", "O", "O", "O", "O", "O", "O", "O", "O", "O", "O", "O", "O", "O", "O", "O", "O", "O", "Ga", "Ga", "Ga", "Ga", "Ga", "Ga", "Ga", "Ga", "Ga", "Ga", "Ga", "Ga", "O", "O", "O", "O", "O", "O", "O", "O", "O", "O", "O", "O", "O", "O", "O", "O", "O", "O", "Ga", "Ga", "Ga", "Ga", "Ga", "Ga", "Ga", "Ga", "Ga", "Ga", "Ga", "Ga", "O", "O", "O", "O", "O", "O", "O", "O", "O", "O", "O", "O", "O", "O", "O", "O", "O", "O", "Ga", "Ga", "Ga", "Ga", "Ga", "Ga", "Cu", "Cu", "Cu", "Cu", "Cu", "Cu", "Cu", "Cu", "Cu", "Cu", "Au", "Au", "Au", "Au", "Au", "Au", "Au", "Au", "Au", "Au", "Cu", "Cu", "Cu", "Cu", "Cu", "Cu", "Cu", "Cu", "Cu", "Cu", "Au", "Au", "Au", "Au", "Au", "Au", "Au", "Au", "Au", "Au", "Cu", "Cu", "Cu", "Cu", "Cu", "Cu", "Cu", "Cu", "Cu", "Cu", "Au", "Au", "Au", "Au", "Au", "Au", "Au", "Au", "Au", "Au", "Cu", "Cu", "Cu", "Cu", "Cu", "Cu", "Cu", "Cu", "Cu", "Cu", "Au", "Au", "Au", "Au", "Au", "Au", "Au", "Au", "Au", "Au"], "positions_angstrom": [[-9.951, 2.869, 5.5], [-12.438, 7.177, 5.5], [-4.977, 2.869, 5.5], [-7.464, 7.177, 5.5], [-0.002, 2.869, 5.5], [-2.49, 7.177, 5.5], [-5.914, 1.371, 5.609], [-8.401, 5.679, 5.609], [-0.939, 1.371, 5.609], [-3.426, 5.679, 5.609], [-10.888, 1.371, 5.609], [-13.375, 5.679, 5.609], [-8.185, 2.808, 5.609], [-10.672, 7.116, 5.609], [-3.21, 2.808, 5.609], [-5.697, 7.116, 5.609], [-13.159, 2.808, 5.609], [-0.723, 7.116, 5.609], [-8.293, 0.123, 5.609], [-10.78, 4.431, 5.609], [-3.319, 0.123, 5.609], [-5.806, 4.431, 5.609], [-13.268, 0.123, 5.609], [-0.831, 4.431, 5.609], [-9.951, 8.614, 6.5], [-12.438, 4.306, 6.5], [-4.976, 8.614, 6.5], [-7.464, 4.306, 6.5], [-0.002, 8.614, 6.5], [-2.489, 4.306, 6.5], [-7.463, 1.434, 6.855], [-9.951, 5.742, 6.855], [-2.489, 1.434, 6.855], [-4.976, 5.742, 6.855], [-12.438, 1.434, 6.855], [-0.002, 5.742, 6.855], [-6.514, 0.001, 7.846], [-9.001, 4.309, 7.846], [-1.54, 0.001, 7.846], [-4.027, 4.309, 7.846], [-11.489, 0.001, 7.846], [-13.976, 4.309, 7.846], [-11.67, 2.973, 7.846], [-14.157, 7.281, 7.846], [-6.695, 2.973, 7.846], [-9.182, 7.281, 7.846], [-1.72, 2.973, 7.846], [-4.208, 7.281, 7.846], [-9.179, 1.33, 7.846], [-11.666, 5.638, 7.846], [-4.205, 1.33, 7.846], [-6.692, 5.638, 7.846], [-14.154, 1.33, 7.846], [-1.717, 5.638, 7.846], [-9.949, 2.872, 8.686], [-12.436, 7.18, 8.686], [-4.974, 2.872, 8.686], [-7.462, 7.18, 8.686], [0.0, 2.872, 8.686], [-2.487, 7.18, 8.686], [-9.952, 0.003, 9.279], [-12.433, 4.307, 9.266], [-4.976, 0.001, 9.265], [-7.462, 4.308, 9.275], [0.002, 0.012, 9.26], [-2.495, 4.314, 9.257], [-8.414, 2.858, 10.117], [-10.887, 7.164, 10.129], [-3.448, 2.864, 10.079], [-5.937, 7.169, 10.097], [-13.382, 2.873, 10.106], [-0.953, 7.178, 10.075], [-10.73, 4.213, 10.138], [-13.204, 8.514, 10.1], [-5.743, 4.22, 10.115], [-8.245, 8.522, 10.147], [-0.769, 4.209, 10.083], [-3.248, 8.524, 10.082], [-10.716, 1.566, 10.12], [-13.191, 5.878, 10.093], [-5.732, 1.552, 10.11], [-8.224, 5.866, 10.13], [-0.76, 1.575, 10.078], [-3.238, 5.868, 10.093], [-7.44, 1.447, 11.096], [-9.946, 5.748, 11.099], [-2.472, 1.448, 11.008], [-4.946, 5.76, 11.064], [-12.457, 1.446, 11.074], [-0.002, 5.757, 10.976], [-9.959, 2.874, 11.454], [-12.458, 7.191, 11.445], [-4.95, 2.885, 11.435], [-7.446, 7.182, 11.451], [-0.021, 2.9, 11.441], [-2.468, 7.21, 11.433], [-9.012, 1.537, 12.453], [-11.536, 5.852, 12.447], [-4.0, 1.516, 12.38], [-6.493, 5.837, 12.435], [-14.004, 1.552, 12.359], [-1.523, 5.838, 12.36], [-6.717, 0.07, 12.317], [-9.213, 4.383, 12.302], [-1.728, 0.111, 12.257], [-4.218, 4.392, 12.29], [-11.71, 0.086, 12.272], [-14.198, 4.434, 12.253], [-6.597, 2.739, 12.354], [-9.092, 7.038, 12.437], [-1.702, 2.777, 12.322], [-4.133, 7.072, 12.296], [-11.613, 2.741, 12.424], [-14.145, 7.092, 12.345], [-9.971, 8.617, 12.795], [-12.468, 4.313, 12.84], [-4.963, 8.615, 12.807], [-7.451, 4.296, 12.781], [-0.005, 8.686, 12.889], [-2.491, 4.356, 12.871], [-5.834, 6.257, 14.519], [-5.968, 10.658, 14.872], [-8.955, 6.358, 14.573], [-8.767, 10.59, 14.612], [-11.692, 6.298, 14.686], [-11.912, 10.631, 14.554], [-15.013, 6.065, 13.989], [-14.746, 10.605, 14.939], [-17.831, 6.314, 15.004], [-17.751, 10.494, 14.154], [-7.34, 8.41, 15.086], [-7.421, 12.835, 15.229], [-10.381, 8.538, 15.218], [-10.309, 12.714, 15.099], [-13.333, 8.362, 15.104], [-13.337, 12.852, 15.187], [-16.252, 8.414, 15.123], [-16.341, 12.716, 15.18], [-19.322, 8.502, 15.208], [-19.258, 12.703, 15.07], [-5.933, 8.513, 17.309], [-5.832, 12.756, 17.274], [-8.813, 8.477, 17.29], [-8.914, 12.807, 17.332], [-11.881, 8.466, 17.313], [-11.794, 12.805, 17.288], [-14.805, 8.508, 17.292], [-14.831, 12.742, 17.308], [-17.783, 8.423, 17.285], [-17.856, 12.821, 17.3], [-7.369, 6.302, 17.126], [-7.412, 10.648, 17.133], [-10.343, 6.341, 17.092], [-10.353, 10.609, 17.133], [-13.341, 6.298, 17.143], [-13.279, 10.634, 17.138], [-16.261, 6.295, 17.164], [-16.364, 10.606, 17.134], [-19.38, 6.326, 17.138], [-19.277, 10.599, 17.143], [-5.877, 6.047, 19.406], [-5.877, 10.355, 19.406], [-8.862, 6.047, 19.406], [-8.862, 10.355, 19.406], [-11.846, 6.047, 19.406], [-11.846, 10.355, 19.406], [-14.831, 6.047, 19.406], [-14.831, 10.355, 19.406], [-17.816, 6.047, 19.406], [-17.816, 10.355, 19.406], [-7.37, 8.201, 19.406], [-7.37, 12.509, 19.406], [-10.354, 8.201, 19.406], [-10.354, 12.509, 19.406], [-13.339, 8.201, 19.406], [-13.339, 12.509, 19.406], [-16.324, 8.201, 19.406], [-16.324, 12.509, 19.406], [-19.308, 8.201, 19.406], [-19.308, 12.509, 19.406], [-5.877, 7.742, 21.622], [-5.877, 12.05, 21.622], [-8.862, 7.742, 21.622], [-8.862, 12.05, 21.622], [-11.846, 7.742, 21.622], [-11.846, 12.05, 21.622], [-14.831, 7.742, 21.622], [-14.831, 12.05, 21.622], [-17.816, 7.742, 21.622], [-17.816, 12.05, 21.622], [-7.37, 5.588, 21.622], [-7.37, 9.896, 21.622], [-10.354, 5.588, 21.622], [-10.354, 9.896, 21.622], [-13.339, 5.588, 21.622], [-13.339, 9.896, 21.622], [-16.324, 5.588, 21.622], [-16.324, 9.896, 21.622], [-19.308, 5.588, 21.622], [-19.308, 9.896, 21.622]]}, "notes_on_the_results": {"warnings": ["The ceramic's top, from which the height is taken, is at its highest Ga, and 0.45 Å above the bare face's. Of the atoms in its outer 1 Å, 6 of 12 Ga have risen by 0.35 to 0.45 Å and 2 of 18 O have risen by 0.11 to 0.12 Å. The rest have kept their heights within 0.1 Å."]}, "run_times": ["search of a film's placings with PET-MAD (200 atoms): 189 s on 16 vCPUs (AMD EPYC).", "r²SCAN+rVV10 relaxation of a slab, 5 runs (80 to 200 atoms): 80 to 1,637 s each on 16 vCPUs (AMD EPYC, Intel Xeon).", "r²SCAN+rVV10 levels of a slab (200 atoms): 205 s on 16 vCPUs (AMD EPYC)."]}